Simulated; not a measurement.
{"formula": "Ca2IrGa", "space_group": "R3m", "property": "electric field gradients and quadrupole couplings", "method": {"name": "r²SCAN+rVV10", "program": "dft", "known_error": "These runs use's own PAW data, which differ from the ground state's."}, "notes": ["The gradients are for atoms at rest. Vzz is the tensor's principal value of largest size. A coupling is the size of eQVzz/h, for the isotope's tabulated quadrupole moment Q (Stone, IAEA, INDC(NDS)-0833, 2021). A site's number counts its element's sites in the structure's order.", "Spin–orbit coupling is left out, which can move the gradients at and beside Ir. In our tests it moved some heavy elements' by next to nothing, and Bi's in Bi₂Se₃ by over half."], "caution": "Some of these results are doubtful; see the notes after them.", "structure": {"cell": {"a": 4.24, "c": 21.619}, "sites": [["Ca", "3a", 0, 0, 0], ["Ca", "3a", 0, 0, 0.173], ["Ir", "3a", 0, 0, 0.4195], ["Ga", "3a", 0, 0, 0.7533]], "relaxed_in": "r²SCAN+rVV10", "starting_structure": "a calculated one from the Alexandria database"}, "values": {"sites": {"Ca1": {"Vzz_1e21_V_per_m2": 0.4, "asymmetry": 0.0, "isotope": "43Ca", "quadrupole_coupling_size_MHz": 0.397, "highest_NQR_line_MHz": 0.085}, "Ca2": {"Vzz_1e21_V_per_m2": 0.3, "asymmetry": 0.0, "isotope": "43Ca", "quadrupole_coupling_size_MHz": 0.294, "highest_NQR_line_MHz": 0.063}, "Ir": {"Vzz_1e21_V_per_m2": 14.6, "asymmetry": 0.0, "Vzz_axis": "along c", "isotope": "191Ir", "quadrupole_coupling_size_MHz": 289, "highest_NQR_line_MHz": 144}, "Ga": {"Vzz_1e21_V_per_m2": 13.5, "asymmetry": 0.0, "isotope": "69Ga", "quadrupole_coupling_size_MHz": 55.7, "highest_NQR_line_MHz": 27.8}}}, "ground_state": {"method": "r²SCAN+rVV10", "program": "dft", "energy_above_hull_meV_per_atom": 64, "magnetic_order": "none"}, "notes_on_the_results": {"notes": ["By Löwdin's projections in the DFT code, Ir's d orbitals hold 8.27 electrons, and dxy + dx²−y² − (dxz + dyz)/2 − dz² is −0.16, with z along the axis of Vzz. These counts move charge from anions to cations, so they compare only between sites with like neighbours, and to about 0.03 electron. A positive imbalance makes Vzz more positive, but uneven p orbitals, which aren't counted, often outweigh it.", "The gradient at Ir is less sure than the known error says.", "At Ca1, Ca2 and Ga, a coarser mesh of k-points may change the gradient by up to a quarter, or by 0.04 × 10²¹ V/m² where it is small."]}, "run_times": {"this_property": ["r²SCAN+rVV10 single point with electric field gradients (4 atoms, 8,788 k-points): 1.8 min on 4 vCPUs (Intel Xeon).", "r²SCAN+rVV10 single point with electric field gradients on a coarser k-mesh as a check (4 atoms, 4,000 k-points): 47 s on 4 vCPUs (Intel Xeon).", "r²SCAN+rVV10 single point (4 atoms, 2,048 k-points): 34 s on 4 vCPUs (AMD EPYC).", "Together these used 12 vCPU-minutes."]}}